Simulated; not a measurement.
{"formula": "CaTiSiO5", "space_group": "C2/c", "property": "relaxed structure and formation energy", "method": {"name": "r²SCAN", "program": "dft", "known_error": "On oxides and halides in our tests, it missed measured formation enthalpies by 0.07 eV per atom and volumes by 1% on average. Its competing phases and elements may have used any of our builds. Put on one zero, their energies agreed within 0.13 meV per atom in nine of ten, but about one magnetic run in fifty ended in another state."}, "notes": ["A learned potential took the relaxation's first steps, and DFT finished it. No distortion of lower symmetry was looked for, except any that an order of spins or orbitals brings, so the crystal may be unstable against one.", "The hull is built from a list of measured and predicted phases of these elements, in the same method. Most of those were relaxed by a learned potential and then loosely by DFT, which in a few left the potential's cell as it was.", "In our tests the cohesive energies of 22 transition metals missed by 0.4 eV per atom on average, and a compound carries its elements' errors in proportion.", "A label such as O1 counts that element's sites, in the structure's order.", "The formation energy is relative to fcc Ca, ω-Ti (lower in r²SCAN than its usual form), diamond Si and O₂ molecules.", "In a wide-gap oxide of Ti, V, Nb, Ta, Mo or W, the gap in r²SCAN is typically 0 to 15% below the measured edge of absorption, by our tests."], "values": {"formation_energy_eV_per_atom": -3.323, "energy_above_hull_meV_per_atom": 0, "cohesive_energy_eV_per_atom": 6.53, "band_gap_eV": 3.47, "gap_is_direct": false, "least_direct_gap_eV": 3.57, "density_g_per_cm3": 3.54, "volume_Å3_per_atom": 11.51, "magnetic_order": "none", "dimensions_of_bonding": 3, "is_polar": false, "nearest_neighbours_Å": {"Si–O": 1.63, "Ti–O": 1.86, "Ca–O": 2.26}, "neighbours": {"Ca": "9 O (7 at 2.26 to 2.60 and 2 at 3.22 Å) and 1 Si at 3.06 Å [2 more O at 3.57 Å]", "Ti": "6 O (2 at 1.86, 2 at 1.99 and 2 at 2.02 Å) [TiO₆ octahedron]", "Si": "4 O (2 at 1.63 and 2 at 1.64 Å) [SiO₄ tetrahedron, angles 104 to 112°]", "O1": "2 Ti at 1.86 Å (142° apart) and 1 Ca at 2.26 Å", "O2": "1 Si at 1.64 Å, 1 Ti at 2.02 Å (Si–O–Ti 127°) and 2 Ca at 2.43 and 2.60 Å", "O3": "1 Si at 1.63 Å, 1 Ti at 1.99 Å (Si–O–Ti 142°) and 2 Ca at 2.41 and 3.22 Å"}, "shortest_distances_of_other_pairs_Å": {"Ti–Si": 3.29, "Ca–Ti": 3.36, "Ti–Ti": 3.52, "Si–Si": 3.91, "Ca–Ca": 3.97}, "lowest_mixture_of_other_formulas": [{"formula": "CaSiO3", "space_group": "P-1", "share_of_atoms": 0.625, "formation_energy_eV_per_atom": -3.277, "structure_is_from": "the Materials Project"}, {"formula": "TiO2", "space_group": "I4_1/amd", "share_of_atoms": 0.375, "formation_energy_eV_per_atom": -3.326, "structure_is_from": "the Materials Project"}], "energy_above_that_mixture_meV_per_atom": -28}, "measured": ["Measured at 298 K, in space group P2_1/c: a = 6.562 Å, b = 8.714 Å, c = 7.068 Å and β = 113.82° (Taylor and Brown, American Mineralogist 61, 435, 1976; COD 9000509). The relaxed volume is 0.4% smaller. The relaxed crystal is more symmetric than the measured one: its cell's shape differs by strains of up to 0.4%, and its atoms are displaced by up to 0.10 Å. The measured crystal has twice as many atoms in its primitive cell.", "The measured melting point is 1655 K (quoted by Kracek, Geological Survey Bulletin 1144-D, 1963).", "The measured heat of fusion is 17.38 kJ per mole of atoms, at 1,656 K, by drop and solution calorimetry (Nerád et al., Chemical Papers, 2006).", "Another published value of the heat of fusion is 15.47 kJ per mole of atoms, at 1,670 K, by calorimetry (quoted by Ye et al., Materials, 2025).", "The measured bulk modulus is 123.3 GPa, by high-pressure x-ray diffraction, on a powder, for the crystal whose published structure has space group P2_1/c (Angel et al., American Mineralogist, 1999).", "The measured heat capacity is 17.36 J/(K·mol of atoms), at 298 K, for the crystal whose published structure has space group P2_1/c (assessed by Robie and Hemingway, U.S. Geological Survey Bulletin 2131, 1995).", "The measured standard entropy is 16.15 J/(K·mol of atoms), at 298 K, for the crystal whose published structure has space group P2_1/c (assessed by Robie and Hemingway, U.S. Geological Survey Bulletin 2131, 1995).", "Measured: density 3.5 g/cm³ (titanite).", "Measured on CaTiSiO5 (sphene): formation enthalpy -619 kcal/mol.", "Measured on CaTiSiO5 (titanite, P21/c): formation enthalpy -2603 kJ/mol (298 K).", "Measured on CaTiSiO5 (P21/c): formation enthalpy -2601.4 kJ/mol (298.15 K).", "Measured: volume 11.43 Å³/atom (diffraction)."], "structure": {"cell": {"a": 6.574, "b": 8.697, "c": 7.038, "beta": 113.81}, "sites": [["Ca", "4e", 0, 0.3296, 0.25], ["Ti", "4a", 0, 0, 0], ["Si", "4e", 0, 0.681, 0.25], ["O", "4e", 0, 0.0702, 0.25], ["O", "8f", 0.1013, 0.2125, 0.6169], ["O", "8f", 0.1853, 0.4352, 0.9102]], "relaxed_in": "r²SCAN", "before_relaxation": {"source": "a calculated one from the Materials Project", "space_group": "C2/c", "cell": {"a": 6.58, "b": 8.714, "c": 7.049, "beta": 113.84}, "sites": [["Ca", "4e", 0, 0.3299, 0.25], ["Ti", "4a", 0, 0, 0], ["Si", "4e", 0, 0.6813, 0.25], ["O", "4e", 0, 0.0703, 0.25], ["O", "8f", 0.1011, 0.2124, 0.617], ["O", "8f", 0.1855, 0.4348, 0.91]]}}, "notes_on_the_results": {"notes": ["Through its 9 O, Ca shares edges with 4 Ca, 4 Ti and 3 Si, and corners with 2 Ti and 2 Si. Through its 6 O, Ti shares edges with 4 Ca, and corners with 2 Ca, 2 Ti (Ti–O–Ti 142°) and 4 Si. Through its 4 O, Si shares edges with 3 Ca, and corners with 2 Ca and 4 Ti.", "The TiO₂ in the mixture lies 14 meV per atom below its usual form, which is in space group P4_2/mnm (COD 9001681).", "Another structure of this formula, a measured one (COD 9000509) in space group P2_1/c, is level with the crystal, and has nearly the same volume.", "The relaxed crystal is itself among the listed phases, one from the Materials Project, and the Materials Project or the COD lists a sample in its space group.", "No moments survive from a start with parallel spins.", "The band gap is indirect, from a point near k = (0.38, 0, −0.23) to Γ. The least direct gap lies at a point near k = (0, 0.23, 0). Here k is in the reciprocal axes of the conventional cell."]}, "run_times": {"relaxation_and_ground_state": ["The learned potential PET-MAD, first guess at the structure, which DFT may not use (16 atoms): 8 s on 4 vCPUs (AMD EPYC).", "r²SCAN single point (16 atoms, 48 k-points, spin-polarised): 10 s on 4 vCPUs (AMD EPYC).", "r²SCAN single point (16 atoms, 245 k-points): 9 s on 16 vCPUs (AMD EPYC).", "r²SCAN relaxation (16 atoms, 48 k-points, 5 steps): 8 s on 16 vCPUs (AMD EPYC).", "r²SCAN single point with band energies (16 atoms, 48 k-points, bands at 109 k-points): 8 s on 16 vCPUs (AMD EPYC).", "r²SCAN single point with band energies, 2 runs (16 atoms, 48 k-points): 9 s (bands at 10 k-points) and 11 s (bands at 34 k-points) on 4 vCPUs (AMD EPYC).", "Together these used 9.2 vCPU-minutes."]}}